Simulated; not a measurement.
{"formula": "CoNi2P", "space_group": "Pnma", "property": "Bader charges", "method": {"name": "r²SCAN, with Bader's analysis of the density", "program": "our DFT code", "known_error": "In our tests on over 100 crystals, our DFT code's and VASP's mean charges of an element differed by 0.01 e in the median, and by about 0.3 e at most, in perchlorates, where our DFT code's match a calculation with all the electrons."}, "notes": ["A Bader charge is not an oxidation state: in a salt it's usually smaller, and in an alloy it also counts how the atoms share the space.", "Our own script averages the atoms' charges, and gives any maximum of the density on a bond between two like atoms of a non-metal or metalloid to those atoms.", "Electrons between the atoms, as in an electride, count as an atom's unless the density has a maximum there.", "The remaining notes are on the crystal's structure and ground state.", "r²SCAN puts the magnetic metals Cr, Fe and Co too low in energy beside many of their compounds, so one that has been made can seem unstable, most of all where that element is among its competing phases.", "r²SCAN can give a metal moments that are too large, or that the real one lacks, and can choose the wrong order."], "structure": {"cell": {"a": 6.15, "b": 6.541, "c": 4.367}, "sites": [["Co", "4c", 0.0242, 0.25, 0.1004], ["Ni", "8d", 0.176, 0.0593, 0.612], ["P", "4c", 0.3782, 0.25, 0.9202]], "relaxed_in": "r²SCAN", "starting_structure": "a calculated one from the Alexandria database"}, "values": {"mean_charges_e": {"Co": 0.41, "Ni": 0.05, "P": -0.52}, "mean_basin_volumes_Å3": {"Co": 10.8, "Ni": 10.4, "P": 12.2}}, "ground_state": {"method": "r²SCAN", "program": "our DFT code", "energy_above_hull_meV_per_atom": 88, "magnetic_order": "ferromagnetic"}, "run_times": {"this_property": ["Our DFT code, r²SCAN single point with Bader charges (16 atoms, 480 k-points, spin-polarised): 2.2 min on 16 vCPUs (Intel Xeon)."]}}